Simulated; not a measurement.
{"formula": "Co3Al2Si3O12", "space_group": "Ia-3d", "property": "the elastic constants, and the bulk, shear and Young's moduli", "method": {"name": "small strains, starting from the crystal as relaxed in optB88-vdW", "program": "VASP 6.6.1", "run_in": "optB88-vdW", "as_run": ["VASP strained the relaxed crystal, in optB88-vdW."], "in_general": "The cell is strained slightly along each independent direction, its atoms are relaxed, and the elastic constants are read from the stresses, in the ground state's own method and magnetic order. The moduli are Hill's means for a dense polycrystal at 0 K. They say how a perfect crystal gives at first, and nothing of when it yields or breaks. Our DFT code, VASP or ABINIT gives the forces and stresses, and our own scripts fit the constants to them. Outside our DFT code they also relax the atoms, and they correct VASP's stress for its cutoff."}, "notes": ["VASP strained the relaxed crystal, in optB88-vdW."], "structure": {"cell": {"a": 11.511}, "sites": [["Co", "24c", 0.125, 0, 0.25], ["Al", "16a", 0, 0, 0], ["Si", "24d", 0.375, 0, 0.25], ["O", "96h", 0.0336, 0.0521, 0.6527]], "relaxed_in": "optB88-vdW", "starting_structure": "a measured one from the Crystallography Open Database"}, "values": {"bulk_modulus_in_GPa": 175, "shear_modulus_in_GPa": 87, "Young's_modulus_in_GPa": 225}, "notes_on_the_results": {"notes": ["Elastic constants in GPa (atoms relaxed under strains of about 1%): C₁₁ = 296, C₁₂ = 114, C₄₄ = 85.1.", "A polycrystal, by Hill's mean: bulk modulus 175 GPa, shear modulus 87.4 GPa, Young's modulus 225 GPa, Poisson's ratio 0.29."]}, "run_times": {"this_calculation": ["The learned potential PET-OMat, finite-difference Hessian to precondition DFT's relaxation, 3 runs (80 atoms): 18 to 31 s each on 4 vCPUs (AMD EPYC), summing to 80 s.", "VASP, optB88-vdW relaxation in a fixed cell for the elastic constants, 3 runs (80 atoms, 3×3×3 k-mesh, spin-polarised): from 16 min (2 steps) to 2.6 h (7 steps) on 32 vCPUs (AMD EPYC), summing to 4.3 h.", "Together these used 137 vCPU-hours."]}}